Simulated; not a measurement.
{"formula": "C7H5BrO2", "space_group": "P2_1/c", "property": "effective masses", "method": {"name": "r²SCAN+rVV10 without spin–orbit coupling or phonons, as the bare bands' conductivity masses, averaged over each edge's carriers at 300 K", "program": "The DFT code and BoltzTraP2 26.3.1"}, "notes": ["A carrier's mass is the harmonic mean over directions.", "The distance to the next band is the least at one k-point, among the states within 0.1 eV of the edge.", "Values are capped at 50 mₑ. A heavier mass is only rough, and the interpolation's noise can make it far too light.", "Coordinates of k are in the reciprocal axes of the conventional cell.", "The remaining notes are on the crystal's structure and ground state.", "In a crystal of molecules, the gap in r²SCAN+rVV10 was typically 35 to 45% narrower than by G₀W₀ in our tests."], "structure": {"cell": {"a": 11.094, "b": 3.833, "c": 16.868, "beta": 118.9}, "sites": [["C", "4e", 0.044, 0.1787, 0.3678], ["C", "4e", 0.1611, 0.07, 0.4537], ["C", "4e", 0.1645, 0.1782, 0.5339], ["C", "4e", 0.2729, 0.6186, 0.959], ["C", "4e", 0.2772, 0.1069, 0.6175], ["C", "4e", 0.3866, 0.6865, 0.0425], ["C", "4e", 0.3892, 0.5747, 0.1216], ["H", "4e", 0.0377, 0.0684, 0.3055], ["H", "4e", 0.0785, 0.1746, 0.0298], ["H", "4e", 0.2051, 0.1421, 0.184], ["H", "4e", 0.4739, 0.6721, 0.5467], ["H", "4e", 0.479, 0.627, 0.1865], ["O", "4e", 0.0429, 0.6142, 0.6365], ["O", "4e", 0.2847, 0.2133, 0.6963], ["Br", "4e", 0.2744, 0.7132, 0.3535]], "relaxed_in": "r²SCAN+rVV10", "starting_structure": "a measured one from the Crystallography Open Database"}, "values": {"electron_mass_mₑ": 8.7, "electron_masses_by_direction_mₑ": {"along a": 5.8, "along b": 6.4, "normal to the ab plane": "over 50"}, "electron_density_of_states_mass_mₑ": 9.3, "effective_density_of_conduction_states_at_300_K_per_cm3": 7.1e+20, "conduction_bottom_at": "zone-boundary point k = (0.5, 0, 0)", "distance_to_the_next_conduction_band_eV": 0.0, "hole_mass_mₑ": 7.2, "hole_masses_by_direction_mₑ": {"at 2° from [10−1]": 4.2, "along b": 8.7, "at 21° from the normal to the bc plane": 15}, "hole_density_of_states_mass_mₑ": 8.5, "effective_density_of_valence_states_at_300_K_per_cm3": 6.3e+20, "valence_top_at": "near k = (0, 0.24, 0)", "distance_to_the_next_valence_band_eV": 0.0}, "ground_state": {"method": "r²SCAN+rVV10", "program": "dft", "energy_above_hull_meV_per_atom": 276, "magnetic_order": "none"}, "notes_on_the_results": {"notes": ["Electrons, whose edge lies at the zone-boundary point k = (0.5, 0, 0): 5.85 mₑ along a, 6.41 along b and 59 normal to the ab plane, with a harmonic mean of 8.73. Their density-of-states mass, with all bands and valleys, is 9.33 mₑ. At the edge's own wavevector, the next band lies 0.02 eV higher. Among the states within 0.1 eV of the edge, that vertical distance falls to zero.", "The remaining notes are on the crystal's structure and ground state.", "Its volume ends 8% smaller than in the measured structure from which it began. The calculation leaves out thermal and zero-point expansion."], "on_the_method": {"known_error": "We have no test on crystals of molecules or on bands as narrow as its electrons' and holes', whose masses depend strongly on the functional, and whose real carriers often hop as small polarons."}}, "run_times": {"this_property": ["r²SCAN+rVV10 single point with band energies, 6 runs (60 atoms, 18 k-points): from 13 s (bands at 28 k-points) to 56 s (bands at 180 k-points) on 16 vCPUs, summing to 3.5 min.", "BoltzTraP2, band interpolation and Boltzmann transport (60 atoms, 8 bands, 368 irreducible k-points): 4 s on 4 vCPUs (Intel Xeon).", "Together these used 55 vCPU-minutes."]}}